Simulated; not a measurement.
{"formula": "Y2CSe", "space_group": "P6_3/mmc", "property": "orbital make-up of the electronic states", "method": {"name": "r²SCAN, with Löwdin's projections of the states", "program": "our DFT code", "known_error": "In our tests on 61 crystals, our DFT code and VASP agreed within 0.05 eV on a centre and 1 point on a share nine times in ten, but another choice of orbitals often changes a share by 10 to 60% of itself, and typically moves a centre by 0.1 eV, or by 0.3 for an early metal's d and 0.7 for a metal's p."}, "notes": ["Our DFT code projects the states on free atoms' orbitals, made orthogonal by Löwdin's method, and our own script averages over energy, so counts and shares are approximate.", "A shell's centre is the mean energy of the middle 80% of its filled states, over all its element's atoms, and its marks are the means around their 10% and 90% points. Its count includes its share of the bonds, so a formally empty shell has one too.", "Energies are from the valence-band top, and states are counted down to −17 eV. A shell may have gaps between its marks, so its centre is a mean and needn't be a level. Weight in a distant band can pull a mark far out, and the centre too.", "The shares of the highest filled and the lowest empty state are means over any states that are degenerate with them. Those within 0.3 eV can differ, since a flatter band nearby can outweigh that state.", "The rest of the states lies in shells that aren't named, such as most elements' outer s, or in no orbital, as between the atoms. Most metals' empty p shells aren't projected on, so their neighbours' counts and shares take in part of that weight.", "The d shell of Y is wide enough to take in part of the neighbours' states, so its weight in the filled states can be too high.", "These states are calculated without spin–orbit coupling, which would split Se 4p."], "caution": "The crystal's structure or ground state is in some doubt; see the notes after the results.", "values": {"filled_shells": {"Y 4d": {"electrons_per_atom": 1.8, "centre_eV": null, "lower_mark_eV": null, "upper_mark_eV": -0.8}, "C 2p": {"electrons_per_atom": 3.4, "centre_eV": -1.16, "lower_mark_eV": -2.0, "upper_mark_eV": -0.7}, "Se 4p": {"electrons_per_atom": 4.7, "centre_eV": -3.19, "lower_mark_eV": -4.4, "upper_mark_eV": -1.6}}, "shares_within_0.3_eV_of_the_valence_band_top_percent": {"C 2p": 45, "Se 4p": 36, "Y 4d": 17, "the rest": 2}, "shares_within_0.3_eV_of_the_conduction_band_bottom_percent": {"Y 4d": 91, "C 2p": 3, "Se 4p": 3, "the rest": 3}, "shares_of_the_highest_filled_state_percent": {"C 2p": 45, "Se 4p": 44, "Y 4d": 9, "the rest": 2}, "shares_of_the_lowest_empty_state_percent": {"Y 4d": 96, "the rest": 3}}, "structure": {"cell": {"a": 3.766, "c": 13.25}, "sites": [["Y", "4f", "1/3", "2/3", 0.6003], ["C", "2a", 0, 0, 0], ["Se", "2c", "1/3", "2/3", 0.25]], "relaxed_in": "r²SCAN", "starting_structure": "a calculated one from the Open Quantum Materials Database"}, "ground_state": {"method": "r²SCAN", "program": "our DFT code", "energy_above_hull_meV_per_atom": 12, "magnetic_order": "none"}, "notes_on_the_results": {"notes": ["Part of Y 4d lies far down, among the s bands, which pull its lower mark down to −9.3 eV, and can pull its centre too, which comes out at −2.66 eV, so neither is given as a value.", "The remaining notes are on the crystal's structure and ground state.", "The crystal lies 12 meV per atom above another structure of this formula, one from Alexandria in space group R-3m.", "In r²SCAN, a gap as narrow as this crystal's is often half the real one, or less."]}, "run_times": {"this_property": ["Our DFT code, r²SCAN single point with density of states (8 atoms, 243 k-points, 1,445-point k-mesh for the density of states): 8 s on 16 vCPUs (AMD EPYC)."]}}